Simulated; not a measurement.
{"formula": "SrC2", "space_group": "C2/c", "property": "Seebeck coefficient against doping and temperature", "of": {"carriers": "holes"}, "method": {"name": "Boltzmann equation at a constant relaxation time, on HSE06's bands with spin–orbit coupling", "program": "The DFT code and BoltzTraP2 26.3.1", "known_error": "In our only tests with gaps over 1 eV in r²SCAN, on three oxides and TiCoSb, whose gaps reach 2.2 eV, it fell short of all 14 measured coefficients, typically by a third. Our tests had bands that were fitted to HSE06's levels at fewer k-points."}, "notes": ["Each mass is that of one parabolic band with as many holes and the same conductivity or Seebeck coefficient.", "The values without an axis are for grains of all orientations side by side. In so low a symmetry the axes are the conductivity's principal ones, which are found anew at each doping and temperature.", "While one sign of carrier conducts, the coefficient depends on how the relaxation time changes with energy, and not on its length. The second set of values has scattering in proportion to the density of states, which in doped crystals missed measurements by more, nearly always falling short, and sometimes had the wrong sign.", "Doping only moves the Fermi level in the static crystal's bands, which is crude at 10²¹ per cm³. Phonon drag and polarons are left out, and whether the crystal can be so doped or so heated isn't calculated.", "The remaining notes are on the crystal's structure and ground state.", "The gap in r²SCAN is typically 20 to 30% too narrow, by our tests."], "caution": "Some of these results are doubtful; see the notes after them.", "values": {"net_doping_per_cm3": [1e+18, 1e+19, 1e+20, 1e+21], "seebeck_coefficient_microvolt_per_K": {"300 K": [760, 562, 364, 176], "600 K": [837, 639, 441, 245], "900 K": [874, 675, 477, 279]}, "seebeck_coefficient_with_scattering_by_density_of_states_microvolt_per_K": {"300 K": [701, 502, 306, 122], "600 K": [790, 591, 393, 200], "900 K": [848, 650, 452, 257]}, "seebeck_coefficient_by_axis_microvolt_per_K": {"best conducting": {"300 K": [751, 552, 355, 166], "600 K": [822, 624, 426, 229], "900 K": [859, 661, 462, 265]}, "second": {"300 K": [765, 566, 369, 182], "600 K": [852, 654, 456, 261], "900 K": [887, 688, 490, 292]}, "third": {"300 K": [783, 585, 387, 193], "600 K": [848, 650, 451, 254], "900 K": [882, 684, 485, 287]}}, "conductivity_over_relaxation_time_1e18_per_ohm_m_s": {"300 K": [0.0081, 0.081, 0.8, 7.5], "600 K": [0.0057, 0.057, 0.56, 5.3], "900 K": [0.0043, 0.043, 0.42, 4.1]}, "conductivity_over_relaxation_time_by_axis_1e18_per_ohm_m_s": {"best conducting": {"300 K": [0.013, 0.13, 1.3, 12], "600 K": [0.0081, 0.081, 0.8, 7.5], "900 K": [0.0057, 0.057, 0.56, 5.4]}, "second": {"300 K": [0.0081, 0.081, 0.8, 7.6], "600 K": [0.0061, 0.061, 0.61, 5.9], "900 K": [0.005, 0.05, 0.49, 4.8]}, "third": {"300 K": [0.0034, 0.034, 0.34, 3.4], "600 K": [0.0027, 0.027, 0.27, 2.6], "900 K": [0.0021, 0.021, 0.21, 2.1]}}, "fermi_level_below_the_valence_band_top_eV": {"300 K": [-0.17, -0.11, -0.05, 0.03], "600 K": [-0.39, -0.28, -0.16, -0.03], "900 K": [-0.64, -0.47, -0.29, -0.1]}, "conductivity_mass_in_electron_masses": {"300 K": [3.5, 3.5, 3.5, 3.8], "600 K": [5.0, 5.0, 5.0, 5.3], "900 K": [6.6, 6.6, 6.6, 6.9]}, "seebeck_mass_in_electron_masses": {"300 K": [7.9, 7.9, 7.9, 7.7], "600 K": [7.2, 7.2, 7.2, 7.0], "900 K": [6.3, 6.3, 6.3, 6.2]}, "highest_power_factor_over_relaxation_time_1e10_W_per_m_K2_s": {"300 K": 23, "600 K": 32, "900 K": 32}, "doping_at_that_power_factor_per_cm3": {"300 K": 1e+21, "600 K": 1e+21, "900 K": 1e+21}, "seebeck_coefficient_at_that_power_factor_microvolt_per_K": {"300 K": 176, "600 K": 245, "900 K": 279}, "gap_of_these_bands_eV": 3.48}, "structure": {"cell": {"a": 7.04, "b": 4.457, "c": 7.718, "beta": 107.35}, "sites": [["Sr", "4e", 0, 0.1796, 0.25], ["C", "8f", 0.2221, 0.3543, 0.9439]], "relaxed_in": "r²SCAN", "starting_structure": "a calculated one from the Materials Project"}, "ground_state": {"method": "r²SCAN", "program": "dft", "energy_above_hull_meV_per_atom": 7, "magnetic_order": "none"}, "notes_on_the_results": {"notes": ["HSE06's levels were calculated at every k-point. A rough fit to them, from r²SCAN's bands, served only to choose the first of those k-points.", "The bands have a gap of 3.48 eV, against a gap of 2.53 eV in r²SCAN with spin–orbit coupling.", "Within 0.3 eV of their top, the valence bands have maxima at a point near k = (0, 0.42, 0) (2 valleys) and at the zone-boundary point k = (0.5, 0.5, 0) (2 valleys, 0.10 eV lower). Here k is in the reciprocal axes of the conventional cell. Valleys with a barrier of under 15 meV between them count as one. Where two bands cross, the interpolation can make the crossing look like a valley.", "The sums count the calculated bands' states within 1.2 eV of the band edges, with BoltzTraP2's limit on the Fermi function's argument (fd._FD_XMAX) set to 60. For the second set, our script finds the mean squared velocity at each energy in bins of 0.005 meV, on up to eight randomly shifted k-meshes.", "BoltzTraP2 interpolated the bands from 385 k-points that symmetry leaves distinct, and misses further points near the edges by about 1 meV. As a check, the sums were repeated with those further points in the interpolation, with other random shifts. That changes the given tables of Seebeck coefficients and conductivities by 1% or less, with a coefficient's size taken as at least 86 μV/K and at most 500.", "The highest power factor is sought among the dopings of 10¹⁷ to 10²¹ per cm³ that give the coefficient the carriers' own sign, and leave the Fermi level within 0.5 eV of the gap. At 300, 600 and 900 K it is still rising at one of those limits."]}, "run_times": {"this_property": ["r²SCAN+SOC single point with band energies, 3 runs (6 atoms, 72 k-points): from 8 s (bands at 87 k-points) to 16 s (bands at 246 k-points) on 16 vCPUs (AMD EPYC), summing to 34 s.", "r²SCAN+SOC single point with band energies, 2 runs (6 atoms, 72 k-points): 10 s (bands at 7 k-points) and 12 s (bands at 18 k-points) on 4 vCPUs (AMD EPYC).", "Gaussian-process model of a hybrid's correction to the bands, 4 runs: 2 s each on 4 vCPUs (AMD EPYC), summing to 8 s.", "HSE06+SOC single point with band energies, 5 runs (6 atoms, 50 k-points, light settings): from 25 s (bands at 15 k-points) to 15 min (bands at 424 k-points) on 16 vCPUs, summing to 17 min.", "BoltzTraP2, band interpolation and Boltzmann transport, 2 runs (6 atoms, 6 bands): 16 s (425 irreducible k-points) and 21 s (385 irreducible k-points) on 4 vCPUs (AMD EPYC).", "BoltzTraP2, band interpolation and search for valleys (6 atoms, 6 bands, 385 irreducible k-points): 6 s on 4 vCPUs (AMD EPYC).", "Together these used 4.8 vCPU-hours."]}}